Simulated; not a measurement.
{"material": "Cu(001) on Ga₂O₃(010) (β-gallia structure)", "family": "metal films on oxides and halides", "design": {"metal": "Cu(001)", "substrate": "Ga2O3(010)"}, "interface": "Cu(001) on Ga₂O₃(010) (β-gallia structure)", "metal_structure": "fcc", "model": "A clean film on a clean face, at 0 K. It is strained to a common cell with at least six of its atoms to a layer, and never to a smaller one or a multiple of that, even where the two lattices match, so it usually meets the face at many different sites. The work of adhesion is the work to part them, or twice the metal's surface energy if that is less. The contact angle follows from it by the Young–Dupré equation.", "method": "r²SCAN+rVV10 with PAW at 450 eV, in the DFT code. The learned potential PET-MAD searched for the face's reconstruction and the film's placing, and DFT relaxed the lowest that it found, with the ceramic's lower half held and the film's outer layers rigid. There is no dipole correction. Each material's crystal and surface energy, and an insulator's band edges, were calculated once beforehand, and aren't among this design's timed runs.", "check_against_measurements": {"summary": "The work of adhesion was compared with published wetting, mostly read at second hand (Harding 1970, Ogino 1973, Li 1992, Gladkikh 2015, and others). Nearly all is of liquid drops, whose works were divided by 0.78, the median ratio of the liquids' measured tensions to the calculated surface energies. On 46 pairs, changes were 0.73 J/m² off, against 0.84 for predicting none, but changes of substrate alone were no better than predicting none, and Fe, Co and Ni on silica came out about 1 J/m² too low. So the least change is supported only for a change of metal. A single contact angle, fitted to all pairs, does better, at 0.60. Pairs that reacted in the laboratory were left out, though some are allowed here, such as Ti on MgO. The angle was not scored, and the height and the barrier are unchecked. Three pairs that were found later, on Y₂O₃ and BaTiO₃, were missed by 0.4 to 0.6 J/m², and leave those figures nearly as they are. Only 16 of the listed crystals were compared, so the rest are unchecked, as are films of Sb, Bi and compounds.", "properties": {"work of adhesion": {"bar": "missed, with an error in a change of 0.73 J/m² where at most 0.45 was allowed, and 73% of signs right where 80% were needed", "least_change_taken_as_resolved": "0.8 J/m²"}}, "failed": {"a work of adhesion's change between two substrates": "an error in a change of 0.68 J/m², against a bar of 0.45 and 0.60 for predicting no change"}}, "work_of_adhesion_J_per_m2": 1.81, "work_to_part_J_per_m2": 1.81, "work_to_part_before_sides_relax_J_per_m2": 2.67, "work_to_part_by_PET_MAD_J_per_m2": 1.46, "given_back_as_sides_relax_J_per_m2": {"film": 0.17, "ceramic": 0.69}, "contact_angle_degrees": 96, "metal_surface_energy_J_per_m2": 2.02, "ceramic_surface_energy_mean_of_both_faces_J_per_m2": 2.01, "first_layer_above_highest_ceramic_atom_angstrom": 1.75, "first_layer_to_nearest_ceramic_atom": {"Cu–Ga": {"least_angstrom": 2.35, "mean_angstrom": 2.62, "film_atoms": 11, "film_atoms_near_the_least": 7, "near_means_within_angstrom": 0.35}, "Cu–O": {"least_angstrom": 1.96, "mean_angstrom": 2.36, "film_atoms": 11, "film_atoms_near_the_least": 7, "near_means_within_angstrom": 0.35}}, "in_the_top_angstrom_of_a_cell_of_the_bare_face": "6 O and 4 Ga", "area_angstrom2": 68.7, "film_principal_strains": [0.036, -0.0491], "angle_as_laid_between_film_shortest_in_plane_bond_and_face_shortest_repeat_degrees": 24.5, "k_mesh": [5, 2, 1], "electron_barrier_with_HSE06_edges_eV": 1.26, "ceramic_HSE06_gap_on_its_mesh_eV": 4.26, "barrier_range_over_the_middle_atoms_eV": 0.81, "barrier_definition": "The bulk's HSE06 conduction edge, lined up on the electrostatic potential at the slab's middle atoms, less the slab's r²SCAN+rVV10 Fermi level. The range is the span of those atoms' line-ups. That span is between single sites of a thin, relaxed slab, and isn't the mean's error. In 173 test designs the innermost atoms alone moved the mean by at most about 0.25 eV.", "bulk_HSE06_and_r2SCAN_edges_seconds_on_16_CPUs": 66, "crystals": ["Ga₂O₃ is indexed in C2/m, with a = 12.210 Å, b = 3.032 Å, c = 5.794 Å, β = 103.8°, as DFT relaxed it."], "structure_relaxed_by_PET_MAD": {"cell_angstrom": [[-1.368, 5.63, 0.0], [-12.202, 0.0, 0.0], [0.0, 0.0, 26.075]], "elements": ["Ga", "Ga", "Ga", "Ga", "O", "O", "O", "O", "O", "O", "Ga", "Ga", "Ga", "Ga", "O", "O", "O", "O", "O", "O", "Ga", "Ga", "Ga", "Ga", "O", "O", "O", "O", "O", "O", "Ga", "Ga", "Ga", "Ga", "O", "O", "O", "O", "O", "O", "Ga", "Ga", "Ga", "Ga", "O", "O", "O", "O", "O", "O", "Ga", "Ga", "Ga", "Ga", "O", "O", "O", "O", "O", "O", "Cu", "Cu", "Cu", "Cu", "Cu", "Cu", "Cu", "Cu", "Cu", "Cu", "Cu", "Cu", "Cu", "Cu", "Cu", "Cu", "Cu", "Cu", "Cu", "Cu", "Cu", "Cu", "Cu", "Cu", "Cu", "Cu", "Cu", "Cu", "Cu", "Cu", "Cu", "Cu", "Cu", "Cu", "Cu", "Cu", "Cu", "Cu", "Cu", "Cu", "Cu", "Cu", "Cu", "Cu"], "positions_angstrom": [[-5.7, 4.509, 5.843], [-7.867, 1.117, 5.842], [-2.08, 0.945, 5.85], [-11.49, 4.684, 5.85], [-4.823, 3.044, 5.566], [-8.747, 2.581, 5.566], [-13.172, 4.216, 5.524], [-0.398, 1.412, 5.524], [-9.691, 5.052, 5.501], [-3.879, 0.574, 5.5], [-11.604, 1.645, 7.02], [-1.965, 3.984, 7.02], [-8.916, 3.665, 7.067], [-4.653, 1.963, 7.068], [-10.246, 0.399, 7.186], [-3.324, 5.229, 7.186], [-6.508, 1.296, 7.074], [-7.061, 4.332, 7.073], [-2.647, 2.23, 7.177], [-10.922, 3.399, 7.177], [-6.082, 4.481, 8.649], [-7.489, 1.15, 8.649], [-2.152, 0.874, 8.649], [-11.418, 4.756, 8.649], [-4.843, 3.133, 8.649], [-8.727, 2.498, 8.649], [-1.057, 4.171, 8.649], [-12.513, 1.46, 8.649], [-9.429, 5.008, 8.649], [-4.141, 0.622, 8.649], [-11.472, 1.652, 10.145], [-2.089, 3.993, 10.159], [-8.918, 3.697, 10.101], [-4.653, 1.947, 10.122], [-10.23, 0.303, 10.185], [-3.339, 5.341, 10.218], [-6.471, 1.323, 10.177], [-7.086, 4.301, 10.176], [-2.682, 2.216, 10.204], [-10.901, 3.427, 10.186], [-6.15, 4.504, 11.756], [-7.446, 1.111, 11.742], [-2.168, 0.941, 11.733], [-11.388, 4.726, 11.712], [-4.956, 3.138, 11.655], [-8.641, 2.468, 11.594], [-1.047, 4.215, 11.696], [-12.516, 1.472, 11.685], [-9.354, 4.973, 11.676], [-4.194, 0.632, 11.746], [-11.476, 1.584, 13.186], [-2.017, 4.08, 13.237], [-8.878, 3.634, 13.008], [-4.706, 1.965, 13.081], [-10.078, 0.399, 13.115], [-3.345, 5.38, 13.275], [-6.579, 1.333, 13.373], [-7.067, 4.215, 13.354], [-2.777, 2.355, 13.108], [-10.793, 3.347, 13.143], [-14.449, 6.364, 14.973], [-12.968, 4.371, 15.27], [-12.822, 8.042, 15.39], [-18.067, 7.007, 15.404], [-16.501, 5.062, 15.039], [-16.096, 8.328, 15.192], [-21.498, 7.526, 15.035], [-19.922, 5.482, 14.954], [-19.59, 9.03, 14.999], [-23.317, 5.916, 15.055], [-23.145, 9.51, 15.304], [-14.51, 8.243, 17.043], [-12.869, 6.198, 16.975], [-11.27, 4.212, 17.04], [-17.967, 8.844, 16.929], [-16.273, 6.651, 16.995], [-14.734, 4.66, 16.94], [-21.366, 9.293, 16.909], [-19.831, 7.27, 16.97], [-18.178, 5.157, 16.933], [-23.157, 7.677, 16.953], [-21.6, 5.712, 16.912], [-14.598, 6.465, 18.794], [-12.992, 4.418, 18.794], [-12.753, 8.001, 18.794], [-18.051, 6.977, 18.794], [-16.444, 4.929, 18.794], [-16.205, 8.512, 18.794], [-21.503, 7.489, 18.794], [-19.896, 5.441, 18.794], [-19.657, 9.024, 18.794], [-23.348, 5.953, 18.794], [-23.11, 9.536, 18.794], [-14.479, 8.256, 20.575], [-12.872, 6.209, 20.575], [-11.266, 4.162, 20.575], [-17.931, 8.768, 20.575], [-16.324, 6.721, 20.575], [-14.718, 4.674, 20.575], [-21.384, 9.28, 20.575], [-19.777, 7.233, 20.575], [-18.17, 5.185, 20.575], [-23.229, 7.745, 20.575], [-21.622, 5.697, 20.575]]}, "structure_relaxed_by_DFT": {"cell_angstrom": [[-1.368, 5.63, 0.0], [-12.202, 0.0, 0.0], [0.0, 0.0, 26.075]], "elements": ["Ga", "Ga", "Ga", "Ga", "O", "O", "O", "O", "O", "O", "Ga", "Ga", "Ga", "Ga", "O", "O", "O", "O", "O", "O", "Ga", "Ga", "Ga", "Ga", "O", "O", "O", "O", "O", "O", "Ga", "Ga", "Ga", "Ga", "O", "O", "O", "O", "O", "O", "Ga", "Ga", "Ga", "Ga", "O", "O", "O", "O", "O", "O", "Ga", "Ga", "Ga", "Ga", "O", "O", "O", "O", "O", "O", "Cu", "Cu", "Cu", "Cu", "Cu", "Cu", "Cu", "Cu", "Cu", "Cu", "Cu", "Cu", "Cu", "Cu", "Cu", "Cu", "Cu", "Cu", "Cu", "Cu", "Cu", "Cu", "Cu", "Cu", "Cu", "Cu", "Cu", "Cu", "Cu", "Cu", "Cu", "Cu", "Cu", "Cu", "Cu", "Cu", "Cu", "Cu", "Cu", "Cu", "Cu", "Cu", "Cu", "Cu"], "positions_angstrom": [[-5.7, 4.509, 5.843], [-7.867, 1.117, 5.842], [-2.08, 0.945, 5.85], [-11.49, 4.684, 5.85], [-4.823, 3.044, 5.566], [-8.747, 2.581, 5.566], [-13.172, 4.216, 5.524], [-0.398, 1.412, 5.524], [-9.691, 5.052, 5.501], [-3.879, 0.574, 5.5], [-11.604, 1.645, 7.02], [-1.965, 3.984, 7.02], [-8.916, 3.665, 7.067], [-4.653, 1.963, 7.068], [-10.246, 0.399, 7.186], [-3.324, 5.229, 7.186], [-6.508, 1.296, 7.074], [-7.061, 4.332, 7.073], [-2.647, 2.23, 7.177], [-10.922, 3.399, 7.177], [-6.082, 4.481, 8.649], [-7.489, 1.15, 8.649], [-2.152, 0.874, 8.649], [-11.418, 4.756, 8.649], [-4.843, 3.133, 8.649], [-8.727, 2.498, 8.649], [-1.057, 4.171, 8.649], [-12.513, 1.46, 8.649], [-9.429, 5.008, 8.649], [-4.141, 0.622, 8.649], [-11.475, 1.655, 10.148], [-2.096, 3.991, 10.157], [-8.926, 3.695, 10.109], [-4.652, 1.949, 10.134], [-10.233, 0.309, 10.164], [-3.344, 5.339, 10.2], [-6.472, 1.33, 10.165], [-7.093, 4.299, 10.16], [-2.68, 2.215, 10.166], [-10.909, 3.43, 10.147], [-6.156, 4.52, 11.744], [-7.455, 1.103, 11.733], [-2.182, 0.944, 11.728], [-11.389, 4.729, 11.698], [-4.96, 3.154, 11.634], [-8.646, 2.463, 11.573], [-1.044, 4.226, 11.664], [-12.531, 1.455, 11.656], [-9.358, 4.965, 11.646], [-4.209, 0.652, 11.718], [-11.498, 1.592, 13.166], [-2.012, 4.078, 13.212], [-8.898, 3.614, 13.01], [-4.708, 2.001, 13.084], [-10.095, 0.404, 13.086], [-3.354, 5.368, 13.241], [-6.612, 1.328, 13.358], [-7.071, 4.219, 13.325], [-2.753, 2.351, 13.046], [-10.826, 3.347, 13.065], [-14.429, 6.356, 14.971], [-12.936, 4.359, 15.224], [-12.791, 8.034, 15.367], [-18.042, 7.014, 15.365], [-16.475, 5.068, 14.994], [-16.07, 8.326, 15.164], [-21.476, 7.521, 14.961], [-19.892, 5.472, 14.914], [-19.567, 9.041, 14.968], [-23.296, 5.904, 15.01], [-23.121, 9.497, 15.289], [-14.485, 8.233, 16.996], [-12.842, 6.185, 16.936], [-11.249, 4.209, 16.996], [-17.952, 8.844, 16.883], [-16.252, 6.638, 16.946], [-14.709, 4.649, 16.89], [-21.331, 9.28, 16.86], [-19.812, 7.26, 16.915], [-18.156, 5.163, 16.88], [-23.126, 7.664, 16.907], [-21.581, 5.708, 16.854], [-14.576, 6.457, 18.73], [-12.97, 4.409, 18.73], [-12.731, 7.992, 18.73], [-18.029, 6.968, 18.73], [-16.422, 4.921, 18.73], [-16.183, 8.504, 18.73], [-21.481, 7.48, 18.73], [-19.874, 5.433, 18.73], [-19.636, 9.016, 18.73], [-23.326, 5.945, 18.73], [-23.088, 9.528, 18.73], [-14.457, 8.248, 20.51], [-12.85, 6.201, 20.51], [-11.244, 4.153, 20.51], [-17.909, 8.76, 20.51], [-16.303, 6.713, 20.51], [-14.696, 4.665, 20.51], [-21.362, 9.272, 20.51], [-19.755, 7.224, 20.51], [-18.148, 5.177, 20.51], [-23.207, 7.736, 20.51], [-21.6, 5.689, 20.51]]}, "run_times": ["search of a film's placings with PET-MAD (104 atoms): 103 s on 16 vCPUs (AMD EPYC).", "r²SCAN+rVV10 relaxation of a slab, 5 runs (44 to 104 atoms): 31 to 773 s each on 16 vCPUs (AMD EPYC, Intel Xeon).", "r²SCAN+rVV10 levels of a slab (104 atoms): 94 s on 16 vCPUs (AMD EPYC)."]}